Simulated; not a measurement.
{"formula": "ZnAu2(CN)8·8H2O", "space_group": "P-1", "property": "Mössbauer parameters", "of": {"nucleus": "197Au"}, "method": {"name": "r²SCAN+rVV10", "program": "dft", "known_error": "Those of linear gold(I) were 11 to 38% too small, and those of square-planar gold(III) up to 1.9 mm/s off, most of all where the measured one is near zero."}, "notes": ["Spin–orbit coupling is left out, which can move the gradients at and beside Au. In our tests it moved some heavy elements' by next to nothing, and Bi's in Bi₂Se₃ by over half.", "The line was fitted to shifts from −1.47 to +2.45 mm/s, so one outside that range may be further off.", "The remaining notes are on the crystal's structure and ground state.", "In our tests on compounds of Rh, Ir, Pd, Pt or Au with oxygen or a halogen, the gap in r²SCAN+rVV10 was typically 30 to 50% narrower than HSE06's, which may itself be too wide."], "structure": {"cell": {"a": 6.369, "b": 8.289, "c": 10.159, "alpha": 93.61, "beta": 104.9, "gamma": 99.47}, "sites": [["Zn", "1a", 0, 0, 0], ["Au", "1f", 0.5, 0, 0.5], ["Au", "1g", 0, 0.5, 0.5], ["C", "2i", 0.01, 0.4241, 0.6832], ["C", "2i", 0.0967, 0.7309, 0.5893], ["C", "2i", 0.3233, 0.0063, 0.3081], ["C", "2i", 0.4531, 0.2246, 0.5519], ["O", "2i", 0.0151, 0.2547, 0.0304], ["O", "2i", 0.2613, 0.0285, 0.9123], ["O", "2i", 0.3974, 0.4476, 0.163], ["O", "2i", 0.4154, 0.7034, 0.0027], ["N", "2i", 0.0215, 0.3826, 0.7906], ["N", "2i", 0.1523, 0.8645, 0.642], ["N", "2i", 0.2242, 0.0099, 0.1966], ["N", "2i", 0.4291, 0.3553, 0.5834], ["H", "2i", 0.0195, 0.3016, 0.9439], ["H", "2i", 0.1461, 0.3202, 0.0986], ["H", "2i", 0.2307, -0.0051, 0.8148], ["H", "2i", 0.2672, 0.7299, 0.9752], ["H", "2i", 0.3834, 0.1248, 0.9384], ["H", "2i", 0.4051, 0.6181, 0.0651], ["H", "2i", 0.4702, 0.4932, 0.2576], ["H", "2i", 0.4975, 0.3906, 0.1259]], "relaxed_in": "r²SCAN+rVV10", "starting_structure": "a measured one from the Crystallography Open Database"}, "values": {"sites": {"Au1": {"isomer_shift_mm_per_s": null, "quadrupole_splitting_mm_per_s": 6.13, "Vzz_1e21_V_per_m2": 57.8, "asymmetry": 0.05, "Vzz_axis": "at 90° to its shortest bond (to C)"}, "Au2": {"isomer_shift_mm_per_s": null, "quadrupole_splitting_mm_per_s": 6.51, "Vzz_1e21_V_per_m2": 61.3, "asymmetry": 0.05, "Vzz_axis": "at 90° to its shortest bond (to C)"}}}, "ground_state": {"method": "r²SCAN+rVV10", "program": "dft", "energy_above_hull_meV_per_atom": 298, "magnetic_order": "none"}, "notes_on_the_results": {"notes": ["The parameters are for atoms at rest. Velocities are for the γ ray of 77.3 keV. The splitting has the sign of eQVzz, for the ground level's tabulated quadrupole moment Q of +547 mb (Stone, IAEA, INDC(NDS)-0833, 2021). A site's number counts its element's sites in the structure's order.", "At Au1 the isomer shift comes out as +3.88 mm/s.", "At Au2 the isomer shift comes out as +3.94 mm/s.", "By Löwdin's projections in the DFT code, Au1's d orbitals hold 9.07 electrons, and dxy + dx²−y² − (dxz + dyz)/2 − dz² is −0.60, with z along the axis of Vzz; Au2's d orbitals hold 9.07 electrons, and dxy + dx²−y² − (dxz + dyz)/2 − dz² is −0.60, with z along the axis of Vzz. These counts move charge from anions to cations, so they compare only between sites with like neighbours, and to about 0.03 electron. A positive imbalance makes Vzz more positive, but uneven p orbitals, which aren't counted, often outweigh it.", "The isomer shift is against a source in Pt, from the density at the nucleus by a straight line that is fitted to the measured shifts of 12 sites. It misses those by nearly a fifth of their range, so the shift isn't given as a value.", "The remaining notes are on the crystal's structure and ground state.", "Its volume ends 6% smaller than in the measured structure from which it began. The calculation leaves out thermal and zero-point expansion."]}, "run_times": {"this_property": ["r²SCAN+rVV10 single point with electric field gradients (43 atoms, 90 k-points): 1.9 min on 4 vCPUs (Intel Xeon).", "r²SCAN+rVV10 single point (43 atoms, 90 k-points): 49 s on 16 vCPUs (AMD EPYC).", "Together these used 21 vCPU-minutes."]}}